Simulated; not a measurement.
{"formula": "GeSi", "space_group": "P-6m2", "property": "infrared spectrum", "method": {"name": "r²SCAN, from the harmonic vibrations at Γ and the Born charges", "program": "dft", "known_error": "In our tests of r²SCAN on 200 measured infrared and Raman lines of 41 crystals, half of the frequencies were within 1.6% and nine in ten within 7%, soft ones worst, but no intensity was compared with a measurement."}, "notes": ["Only a few kinds of bond are examined in naming a mode's motion, so it may also stretch others.", "The lines are at their harmonic, transverse frequencies. Stability away from Γ wasn't calculated. Intensities are areas, averaged over directions and for a mole of the formula as it's written. A relative one has the largest as 100, and is null where symmetry forbids the line. Brackets give the direction of the field that is absorbed. Only the main shares of the kinetic energy are given."], "caution": "The crystal's structure or ground state is in some doubt; see the notes after the results.", "structure": {"cell": {"a": 3.907, "c": 6.454}, "sites": [["Ge", "2g", 0, 0, 0.191], ["Si", "2h", "1/3", "2/3", 0.3166]], "relaxed_in": "r²SCAN", "starting_structure": "a calculated one from the Alexandria database"}, "values": {"infrared_active_lines": 2, "strongest_line_cm-1": 309, "its_intensity_km_per_mol": 0.63, "total_intensity_km_per_mol": 0.93, "highest_polar_longitudinal_frequency_cm-1": 396, "lines": [{"frequency_cm-1": 77, "symmetry": "E″", "relative_intensity": null, "raman_active": true, "kinetic_energy": "Ge 75%, Si 25%"}, {"frequency_cm-1": 263, "symmetry": "A1′", "relative_intensity": null, "raman_active": true, "kinetic_energy": "Ge 97%"}, {"frequency_cm-1": 309, "symmetry": "A2″ (∥ c)", "relative_intensity": 100, "raman_active": false, "kinetic_energy": "Si 72%, Ge 28%"}, {"frequency_cm-1": 396, "symmetry": "E′ (⊥ c)", "relative_intensity": 48, "raman_active": true, "kinetic_energy": "Si 72%, Ge 28%", "motion": "stretches Ge–Si"}, {"frequency_cm-1": 416, "symmetry": "E″", "relative_intensity": null, "raman_active": true, "kinetic_energy": "Si 75%, Ge 25%", "motion": "stretches Ge–Si"}, {"frequency_cm-1": 470, "symmetry": "A1′", "relative_intensity": null, "raman_active": true, "kinetic_energy": "Si 97%", "motion": "stretches Si–Si"}]}, "ground_state": {"method": "r²SCAN", "program": "dft", "energy_above_hull_meV_per_atom": 24, "magnetic_order": "none"}, "notes_on_the_results": {"notes": ["By symmetry, the optical modes are 2A1′ + 2E″, seen in Raman spectra alone; A2″, seen in infrared spectra alone; and E′, seen in both Raman and infrared spectra.", "The Born charges, as means over directions and each element's atoms, are 0.00 for Ge and 0.00 for Si.", "The remaining notes are on the crystal's structure and ground state.", "Another structure of this formula, one from the Materials Project in space group P2_1, lies 16 meV per atom below the crystal.", "At its size, the gap in r²SCAN is typically 20 to 40% too narrow, by our tests, and can be under half the real one."]}, "run_times": {"this_property": ["r²SCAN DFPT Γ-point phonons, permittivity and Born charges with their ground state (4 atoms, 320 k-points, 1,372-point k-mesh for the density and further k-points of its own for the field's response): 2.8 min on 4 vCPUs (Intel Xeon)."]}}